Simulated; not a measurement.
{"formula": "KHgRuBr6", "space_group": "P312", "property": "refractive index and optical absorption", "method": {"name": "r²SCAN+rVV10 by independent particles, moved to HSE06's gap, without excitons, local fields, phonons or spin–orbit coupling", "program": "dft", "known_error": "We have no test on magnets, and in our tests on 54 other crystals with direct gaps over 1.2 eV, it missed the refractive index measured below the gap by 3% on average."}, "notes": ["Spin–orbit coupling, which is left out, may change the gap and this spectrum.", "The onsets share the error of HSE06's gap. In our one test on a magnet of a 4d or 5d metal HSE06's gap was about 2 eV wider than the measured one, and in 44 magnetic insulators of 3d metals it missed by 0.7 eV on average.", "The remaining notes are on the crystal's structure and ground state.", "Without a U, the gap in r²SCAN+rVV10 of a compound with moments on an open d shell can be several times too narrow.", "The magnetic orders were compared without spin–orbit coupling, which is strong on Ru, and can change which is lowest.", "r²SCAN+rVV10 can choose the wrong magnetic order, or give one to a crystal that really has none."], "caution": "Some of these results are doubtful; see the notes after them.", "structure": {"cell": {"a": 6.978, "c": 6.809}, "sites": [["K", "1a", 0, 0, 0], ["Hg", "1d", "1/3", "2/3", 0.5], ["Ru", "1f", "2/3", "1/3", 0.5], ["Br", "6l", 0.3782, 0.0344, 0.2881]], "relaxed_in": "r²SCAN+rVV10", "starting_structure": "a calculated one from the Alexandria database"}, "values": {"refractive_index_at_long_wavelengths": 2.09, "electronic_permittivity": 4.37, "refractive_index_at_589_nm": 2.21, "refractive_index_at_589_nm_by_polarisation": {"across c": 2.29, "along c": 2.05}, "birefringence_at_long_wavelengths": 0.208, "birefringence_at_589_nm": 0.35, "abbe_number": null, "onset_of_direct_absorption_at_1_per_μm_eV": 1.8, "onset_above_band_gap_eV": 0.13, "onset_of_direct_absorption_at_10_per_μm_eV": 1.96, "direct_absorption_at_589_nm_per_μm": 2.8, "efficiency_of_an_ideal_solar_cell_0.5_μm_thick_by_direct_absorption_percent": 23.2}, "ground_state": {"method": "r²SCAN+rVV10", "program": "dft", "energy_above_hull_meV_per_atom": 54, "magnetic_order": "antiferromagnetic"}, "notes_on_the_results": {"notes": ["Every transition is moved up by 1.31 eV, which makes the least direct gap 1.67 eV, as in HSE06. That is also its band gap.", "The transition across r²SCAN+rVV10's least direct gap is forbidden or nearly so: its Kane energy 2|p|²/m is under 0.01 eV. No transition at that point up to 3.0 eV higher has a mean Kane energy of 1 eV.", "Some polarisation reaches 1 per μm at 1.72 eV, and at 2.72 eV all of them do, a spread of 1.00 eV. By axis, it is first reached at 1.77 eV across c and 2.71 eV along c. In between, the strongest absorption falls back to 0.07 per μm, at 2.66 eV.", "Up to 9 eV, the mean ε₂, smoothed by 0.1 eV, has 6 peaks, of which the lowest in energy and the most prominent are 1.2 at 2.0 eV, 2.8 at 3.7 eV, 5.5 at 5.7 eV and 4.4 at 6.4 eV.", "Light of 589 nm lies above the direct gap, so the index there is the real part of a complex one, which we haven't tested and which can change fast with the wavelength. The mean index doesn't rise from 656 nm to 486, where it is 2.44 and 2.14, so it has no Abbe number.", "The mean indices, the absorption, its onsets and the efficiency are from n and k averaged over the three principal polarisations, whose permittivities are the eigenvalues of the complex tensor. The electronic permittivity is the mean of those eigenvalues in the static limit, and so needn't be the mean index squared. At 589 nm the three polarisations have indices of 2.05, 2.18 and 2.40, and coefficients 4πk/λ of 0.23, 7.0 and 1.2 per μm. The calculated state has less symmetry than the space group, so the principal polarisations aren't those that the space group singles out, and this spectrum is that of one domain. A figure across c is from ε averaged over that plane. The onsets that are given for single polarisations are for linear ones, which needn't be these. Where the polarisations differ much, a real film or powder can be far from their mean, depending on its grains' size and orientation.", "Sunlight (AM1.5G) offers 23.3 mA/cm² above the band gap of 1.67 eV, of which a film 500 nm thick on a mirror, with no reflection at its front, absorbs 18.4. With only the radiative loss of a perfect absorber with that gap, a film's efficiency would be 23.2%. That is as uncertain as the absorption near the edge.", "The shift exceeds the gap that it corrects, so the strength of the absorption near the edge is uncertain. Where that absorption is strong, the index is uncertain too, even at long wavelengths. A first run for the transitions at the least direct gap, which isn't listed, settled in another electronic state. It was repeated with the program's search for lower states left on, as it is by default, and then reached the ground state's energy. In a magnet one shift for all transitions is crude, and those within an ion's own shell, which colour many such crystals, are missing. If p, d or f levels of Hg form a band edge, spin–orbit coupling mixes them, which can brighten a weak or forbidden transition, though not one that parity forbids, and can shrink the spread between polarisations.", "The order of its spins splits polarisations that the given structure makes alike, so the spread of the onsets is unsure, and the birefringence may owe something to that order."]}, "run_times": {"this_property": ["HSE06 single point with band energies (18 atoms, 18 k-points, bands at 4 k-points, spin-polarised): 57 s on 32 vCPUs (Intel Xeon).", "r²SCAN+rVV10 single point with independent-particle optics (18 atoms, 192 k-points, 197 bands, k·p interpolation between the k-points, spin-polarised): 3.2 min on 16 vCPUs (AMD EPYC).", "r²SCAN+rVV10 single point with independent-particle optics (18 atoms, 192 k-points, 1 k-point for the optics, 34 empty bands, spin-polarised): 6.6 min on 16 vCPUs (Intel Xeon).", "Together these used 3.1 vCPU-hours."]}}